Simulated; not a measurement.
{"formula": "Zr3O3N2", "space_group": "Cmcm", "property": "point defect", "of": {"defect": "Cl on O's site", "site": ["O", "8f", 0, 0.0436, 0.1156]}, "method": {"name": "r²SCAN supercell at one k-point, searched from several starting structures in PBEsol, corrected for its size, and set against HSE06's band edges", "program": "VASP 6.6.1, with our DFT code for the band edges and the permittivity, and pydefect 0.10.1 for the correction"}, "notes": ["Charges from +1 to −1 were calculated, in a supercell of 80 atoms whose images lie 10.6 Å apart. There, at one mean-value k-point, away from Γ, VASP relaxed twelve defect structures with PBEsol, and then, with r²SCAN, the best at each charge that the defect held. A relaxation stops, often at its first step in the second functional, once it is predicted to gain under 4 meV more in the first or 8 meV in the second, and that gain is counted. One that runs out of steps may have up to 50 meV left. The size correction (after Kumagai and Oba) uses a static permittivity of 13 to 25 by axis. Of two sites it is on the one that is lowest at a charge of +1, by 1.00 eV in PBEsol. Its other charges were started only there, and on another site its levels may differ.", "The remaining notes are on the crystal's structure and ground state.", "The gap in r²SCAN is typically 20 to 30% too narrow, by our tests."], "caution": "Some of these results are doubtful; see the notes after them.", "values": {"host_band_gap_eV": 4.08, "stable_charges": [1, 0, -1], "transition_levels": [{"charges": "+1/0", "above_valence_band_eV": 3.43, "below_conduction_band_eV": 0.65}, {"charges": "0/-1", "above_valence_band_eV": 3.68, "below_conduction_band_eV": 0.4}], "formation_energy_with_fermi_level_at_valence_band_top_eV": {"+1": -1.11, "0": 2.32, "-1": 6.0}, "formation_energy_with_fermi_level_in_mid_gap_eV": 0.93, "growth_for_these_energies": {"favours_the_defect": "most", "chemical_potentials_from_elements_at_0_K_eV": {"Cl": -2.46, "O": -4.21}, "in_equilibrium_with": ["the phases into which the crystal would decompose, in its place", "solid Zr₂ON₂ from the Materials Project", "solid ZrN from our own calculations", "solid ZrNCl from the Materials Project"]}, "unpaired_electrons": {"+1": 0, "0": 1, "-1": 0}, "capture_of_a_carrier": {"charge_before": 0, "captures": "hole", "zero_phonon_line_eV": 3.43, "relaxation_energy_eV": 0.92, "mean_phonon_energy_meV": 49, "huang_rhys_factor": 18.7, "classical_barrier_to_nonradiative_capture_eV": 1.7, "emission_peak_if_radiative_eV": 2.51, "emission_width_at_300_K_eV": 0.58}}, "structure": {"cell": {"a": 4.048, "b": 10.643, "c": 10.646}, "sites": [["Zr", "4c", 0, 0.1909, 0.25], ["Zr", "8f", 0, 0.1434, 0.5577], ["O", "4c", 0, 0.753, 0.25], ["O", "8f", 0, 0.0436, 0.1156], ["N", "8f", 0, 0.2987, 0.0789]], "relaxed_in": "r²SCAN", "starting_structure": "a calculated one from the Materials Project"}, "ground_state": {"method": "r²SCAN", "program": "our DFT code", "energy_above_hull_meV_per_atom": 7, "magnetic_order": "none"}, "notes_on_the_results": {"notes": ["Aligned by the mean electrostatic potential, HSE06's valence-band top lies 0.53 eV below r²SCAN's, and its conduction-band bottom 0.30 eV above r²SCAN's, whose gap is 3.25 eV with the supercell's settings. Unless it is said below, a deep level stays put while those edges move, so its depth changes by that edge's shift.", "At a charge of +1, it has 3 Zr at 2.52 to 2.76 Å, 2 N at 2.87 to 2.99 Å and 3 O at 2.89 to 2.96 Å, where O had 3 Zr at 2.08 to 2.13 Å, 2 O at 2.63 to 2.86 Å and 1 N at 2.74 Å, and lies 1.1 Å off the site. At a charge of 0, with one unpaired electron and 71% of the atoms' spin on three Zr, it has 3 Zr at 2.55 to 2.89 Å, 1 N at 2.78 Å and 3 O at 2.85 to 2.96 Å, where O had 3 Zr at 2.08 to 2.13 Å and 1 O at 2.86 Å, and lies 1.4 Å off the site. At a charge of −1, it has 3 Zr at 2.54 to 2.96 Å, 1 N at 2.75 Å and 3 O at 2.81 to 2.96 Å, where O had 3 Zr at 2.08 to 2.13 Å and 1 O at 2.86 Å, and lies 1.6 Å off the site.", "These energies put the crystal 7 meV per atom above its competing phases of other formulas, which is within the functional's error, so it is taken as level with them, which narrows the chemical potentials' range or fixes them.", "At a charge of 0 the defect can capture a hole from the valence-band top, which frees 3.43 eV. The atoms then move, by 3.2 amu^½ Å in mass-weighted distance, and give 0.92 eV to phonons, so the emission peaks at 2.51 eV. Of that relaxation, 0.26 eV is the correction for the cell's size, mostly for the ions' polarisation beyond it. The motion and its forces are only those within the cell. By the forces that set off that motion, the phonons' mean energy is 49 meV, and so the Huang–Rhys factor is 19. That makes the band 0.50 eV wide at half its height in the cold, and 0.58 eV at 300 K. The two states' parabolas cross 1.7 eV up, which is the classical barrier to capture without light. Any error in HSE06's gap passes into these energies. Stiff modes rule the phonons' mean energy, so the Huang–Rhys factor is a lower bound. In our tests in GaN, this method's emission peaks were 0.15 to 0.9 eV too low.", "Cl₂, N₂ and O₂ are taken as no richer than at 1000 K and 1 bar, and all else is at 0 K. With the Fermi level less than 1.11 eV above the valence-band top its energy is below zero, so it would form until it had pushed the Fermi level back. The supercell's shape and volume were held, and the strain around this Cl reaches its images, so the formation energies may be too high or too low.", "Only the nearest neighbours are listed, so longer bonds may be left out. HSE06 often makes so wide a gap too narrow, by a few tenths of an eV or, in the widest, by over 2 eV, so levels may lie further from one edge or both than is given, and one just inside the true gap may be missed. The edges' error also passes into the formation energies of charged states, and of those with a shallow or localised carrier.", "Another form of this crystal is 4 meV per atom lower, so this one may be unstable to a distortion that this supercell can't hold."], "on_the_method": {"known_error": "Twenty donors' levels were 0.15 eV from measured ones on average, but the seven deeper than 0.1 eV were 0.4 off and the worst 1.4; formation energies were 0.5 eV off for Schottky and Frenkel pairs, nearly all in halides, and a like calculation of neutral oxygen vacancies was 0.8 eV off."}}, "run_times": {"this_property": ["Our DFT code, r²SCAN single point (16 atoms, 48 k-points): 5 s on 4 vCPUs (AMD EPYC 9R45).", "Our DFT code, HSE06 single point with band energies (16 atoms, 24 k-points, bands at 2 k-points): 43 s on 16 vCPUs (Intel Xeon).", "Our DFT code, r²SCAN single point with band energies (16 atoms, 96 k-points, bands at 4 k-points): 10 s on 4 vCPUs (AMD EPYC 9R45).", "Our DFT code, r²SCAN DFPT Γ-point phonons, permittivity and Born charges with their ground state (16 atoms, 48 k-points, further k-points of its own for the field's response): 45 s on 16 vCPUs (AMD EPYC).", "pydefect, finite-size charge corrections, 18 runs: 2 to 6 s each on 4 vCPUs, summing to 54 s.", "Its runs, timed or not, include those on the perfect crystal, and any on an element, but not those behind its hull of competing phases."]}}